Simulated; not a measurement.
{"formula": "Sc4Ag3In2", "space_group": "C2/m", "property": "electric field gradients and quadrupole couplings", "method": {"name": "r²SCAN", "program": "dft", "known_error": "In our tests on 74 crystals, 83 quadrupole couplings of various elements lay typically 10% from the measured ones, and within 25% four times in five, though small ones can be far off."}, "notes": ["The gradients are for atoms at rest. Vzz is the tensor's principal value of largest size. A coupling is the size of eQVzz/h, for the isotope's tabulated quadrupole moment Q (Stone, IAEA, INDC(NDS)-0833, 2021). A site's number counts its element's sites in the structure's order.", "Spin–orbit coupling is left out, which can move the gradients at and beside In. In our tests it moved some heavy elements' by next to nothing, and Bi's in Bi₂Se₃ by over half."], "caution": "Some of these results are doubtful; see the notes after them.", "structure": {"cell": {"a": 9.643, "b": 4.554, "c": 8.974, "beta": 110.38}, "sites": [["Sc", "4i", 0.0336, 0, 0.3419], ["Sc", "4i", 0.3445, 0, 0.1131], ["Ag", "2a", 0, 0, 0], ["Ag", "4i", 0.3495, 0, 0.4416], ["In", "4i", 0.3047, 0, 0.7552]], "relaxed_in": "r²SCAN", "starting_structure": "a calculated one from the Alexandria database"}, "values": {"sites": {"Sc1": {"Vzz_1e21_V_per_m2": 1.23, "asymmetry": 0.12, "isotope": "45Sc", "quadrupole_coupling_size_MHz": 6.55, "highest_NQR_line_MHz": 1.4}, "Sc2": {"Vzz_1e21_V_per_m2": 0.73, "asymmetry": 0.83, "isotope": "45Sc", "quadrupole_coupling_size_MHz": 3.88, "highest_NQR_line_MHz": 0.769}, "Ag1": {"Vzz_1e21_V_per_m2": -8.14, "asymmetry": 0.24}, "Ag2": {"Vzz_1e21_V_per_m2": 1.79, "asymmetry": 0.02}, "In": {"Vzz_1e21_V_per_m2": -8.16, "asymmetry": 0.71, "Vzz_axis": "at 82° to its shortest bond (to Ag)", "isotope": "115In", "quadrupole_coupling_size_MHz": 152, "highest_NQR_line_MHz": 24.3}}}, "ground_state": {"method": "r²SCAN", "program": "dft", "energy_above_hull_meV_per_atom": 80, "magnetic_order": "none"}, "notes_on_the_results": {"notes": ["By Löwdin's projections, In's p orbital along the axis of Vzz holds 1.07 electrons, and the two across it 0.99 each on average. These counts move charge from anions to cations, so they compare only between sites with like neighbours, and to about 0.03 electron. In our tests an imbalance of under 0.2 electron followed the gradient poorly.", "At Sc1, Sc2, Ag1 and Ag2, a coarser mesh of k-points may change the gradient by up to a quarter, or by 0.04 × 10²¹ V/m² where it is small.", "Where the asymmetry is near 1, Vzz's sign and axis say little."]}, "run_times": {"this_property": ["r²SCAN single point with electric field gradients, 2 runs (9 atoms): 18 s (980 k-points) and 25 s (2,268 k-points) on 16 vCPUs (AMD EPYC).", "r²SCAN single point (9 atoms, 540 k-points): 10 s on 16 vCPUs (AMD EPYC).", "Together these used 14 vCPU-minutes."]}}